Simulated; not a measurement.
{"series": "Grain boundaries in Os (hcp): symmetric tilt about [1-100]", "what_changes": "the tilt angle, which is 0° on (0001)", "about": "These values are gathered from the members' own records, and the series may have further members that aren't given here. A pair of members is compared in the methods that have both. The methods disagree on it if two put it in opposite orders, each by more than any stated margin, and it's otherwise too close to tell if one is within that margin. Signs are counted likewise. A percentage is null where the mean size is within the margin. Agreement between methods doesn't show that they're right.", "quantities": [{"quantity": "the boundary's energy, in J/m²", "methods_and_checks": ["DFT at 0 K in the DFT code, on the lowest form that a search with potentials found, but for any that was set aside. r²SCAN relaxed it, and PBEsol and RPBE are single points, scaled to their own bulk volumes. The parted faces keep the boundary's repeat, with no larger reconstruction, and may keep part of the boundary. This sort missed its lab check, of clean boundaries in metals. The median of three of our higher-energy boundaries stood for a polycrystal. The energies were measured hot, and ours are at 0 K. Works of separation are unchecked."], "members": [{"member": "56°, (11-26)[1-100] symmetric tilt boundary", "r²SCAN": 2.413, "PBEsol": 2.503, "RPBE": 2.203}, {"member": "65°, (11-25)[1-100] symmetric tilt boundary", "r²SCAN": 2.664, "PBEsol": 2.788, "RPBE": 2.449}, {"member": "77°, (11-24)[1-100] symmetric tilt boundary", "r²SCAN": 2.412, "PBEsol": 2.555, "RPBE": 2.238}, {"member": "93°, (11-23)[1-100] symmetric tilt boundary", "note": "With all its atoms free, the cleaved cell's thin grains or its second boundary changed, and r²SCAN's work of separation was 6.09 J/m². So the half of it around that boundary was held, which can leave the work a few per cent high.", "r²SCAN": 2.345, "PBEsol": 2.448, "RPBE": 2.164}, {"member": "115°, (11-22)[1-100] symmetric tilt boundary", "r²SCAN": 0.894, "PBEsol": 0.945, "RPBE": 0.831}, {"member": "129°, (22-43)[1-100] symmetric tilt boundary", "r²SCAN": 2.683, "PBEsol": 2.785, "RPBE": 2.468}, {"member": "145°, (11-21)[1-100] symmetric tilt boundary", "r²SCAN": 1.308, "PBEsol": 1.322, "RPBE": 1.193}, {"member": "162°, (22-41)[1-100] symmetric tilt boundary", "r²SCAN": 2.394, "PBEsol": 2.472, "RPBE": 2.196}], "agreement": {"margin": 0.02, "all methods": {"on_each_member's_sign": {"agree": 8, "disagree": 0}, "on_each_pair's_order": {"agree": 24, "disagree": 0, "too_close_to_tell": 4}}, "PBEsol against r²SCAN": {"on_each_member's_sign": {"agree": 8, "disagree": 0}, "on_each_pair's_order": {"agree": 24, "disagree": 0, "too_close_to_tell": 4}, "mean_difference": 0.0881, "mean_absolute_difference_as_percent_of_the_mean_size": 4.1, "mean_absolute_difference_in_changes_between_members_as_percent_of_their_mean_size": 6.9}, "RPBE against r²SCAN": {"on_each_member's_sign": {"agree": 8, "disagree": 0}, "on_each_pair's_order": {"agree": 24, "disagree": 0, "too_close_to_tell": 4}, "mean_difference": -0.171, "mean_absolute_difference_as_percent_of_the_mean_size": 8.0, "mean_absolute_difference_in_changes_between_members_as_percent_of_their_mean_size": 8.7}}}, {"quantity": "the work of separation, in J/m²", "methods_and_checks": ["DFT at 0 K in the DFT code, on the lowest form that a search with potentials found, but for any that was set aside. r²SCAN relaxed it, and PBEsol and RPBE are single points, scaled to their own bulk volumes. The parted faces keep the boundary's repeat, with no larger reconstruction, and may keep part of the boundary. This sort missed its lab check, of clean boundaries in metals. The median of three of our higher-energy boundaries stood for a polycrystal. The energies were measured hot, and ours are at 0 K. Works of separation are unchecked."], "members": [{"member": "56°, (11-26)[1-100] symmetric tilt boundary", "r²SCAN": 5.64, "PBEsol": 5.98, "RPBE": 4.83}, {"member": "65°, (11-25)[1-100] symmetric tilt boundary", "r²SCAN": 5.58, "PBEsol": 5.88, "RPBE": 4.73}, {"member": "77°, (11-24)[1-100] symmetric tilt boundary", "r²SCAN": 5.92, "PBEsol": 6.2, "RPBE": 5.03}, {"member": "93°, (11-23)[1-100] symmetric tilt boundary", "note": "With all its atoms free, the cleaved cell's thin grains or its second boundary changed, and r²SCAN's work of separation was 6.09 J/m². So the half of it around that boundary was held, which can leave the work a few per cent high.", "r²SCAN": 6.11, "PBEsol": 6.4, "RPBE": 5.22}, {"member": "115°, (11-22)[1-100] symmetric tilt boundary", "r²SCAN": 7.27, "PBEsol": 7.6, "RPBE": 6.29}, {"member": "129°, (22-43)[1-100] symmetric tilt boundary", "r²SCAN": 5.7, "PBEsol": 6.01, "RPBE": 4.86}, {"member": "145°, (11-21)[1-100] symmetric tilt boundary", "r²SCAN": 7.2, "PBEsol": 7.61, "RPBE": 6.25}, {"member": "162°, (22-41)[1-100] symmetric tilt boundary", "r²SCAN": 6.37, "PBEsol": 6.69, "RPBE": 5.46}], "agreement": {"margin": 0.04, "all methods": {"on_each_member's_sign": {"agree": 8, "disagree": 0}, "on_each_pair's_order": {"agree": 26, "disagree": 0, "too_close_to_tell": 2}}, "PBEsol against r²SCAN": {"on_each_member's_sign": {"agree": 8, "disagree": 0}, "on_each_pair's_order": {"agree": 26, "disagree": 0, "too_close_to_tell": 2}, "mean_difference": 0.323, "mean_absolute_difference_as_percent_of_the_mean_size": 5.2, "mean_absolute_difference_in_changes_between_members_as_percent_of_their_mean_size": 5.8}, "RPBE against r²SCAN": {"on_each_member's_sign": {"agree": 8, "disagree": 0}, "on_each_pair's_order": {"agree": 26, "disagree": 0, "too_close_to_tell": 2}, "mean_difference": -0.89, "mean_absolute_difference_as_percent_of_the_mean_size": 14.3, "mean_absolute_difference_in_changes_between_members_as_percent_of_their_mean_size": 8.8}}}, {"quantity": "the excess volume, in Å³/Å²", "methods_and_checks": ["DFT at 0 K in the DFT code, on the lowest form that a search with potentials found, but for any that was set aside. r²SCAN relaxed it, and PBEsol and RPBE are single points, scaled to their own bulk volumes. The parted faces keep the boundary's repeat, with no larger reconstruction, and may keep part of the boundary. This sort missed its lab check, of clean boundaries in metals. The median of three of our higher-energy boundaries stood for a polycrystal. The energies were measured hot, and ours are at 0 K. Works of separation are unchecked."], "members": [{"member": "56°, (11-26)[1-100] symmetric tilt boundary", "r²SCAN": 0.32}, {"member": "65°, (11-25)[1-100] symmetric tilt boundary", "r²SCAN": 0.36}, {"member": "77°, (11-24)[1-100] symmetric tilt boundary", "r²SCAN": 0.36}, {"member": "93°, (11-23)[1-100] symmetric tilt boundary", "note": "With all its atoms free, the cleaved cell's thin grains or its second boundary changed, and r²SCAN's work of separation was 6.09 J/m². So the half of it around that boundary was held, which can leave the work a few per cent high.", "r²SCAN": 0.31}, {"member": "115°, (11-22)[1-100] symmetric tilt boundary", "r²SCAN": 0.14}, {"member": "129°, (22-43)[1-100] symmetric tilt boundary", "r²SCAN": 0.33}, {"member": "145°, (11-21)[1-100] symmetric tilt boundary", "r²SCAN": 0.06}, {"member": "162°, (22-41)[1-100] symmetric tilt boundary", "r²SCAN": 0.29}]}]}